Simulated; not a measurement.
{"material": "amorphous Sb₃₅Ge₁₃Se₂₇Te₂₅", "nominal_atomic_percent": {"Ge": 13.0, "Sb": 35.0, "Se": 27.0, "Te": 25.0}, "how_its_cells_were_made": "A learned potential (a NEP) cooled 6 melts of about 100 atoms (starting temperature 1200 K) at 0.7 to 2.1 K/ps, under 0.3 GPa, and another, PET-MAD, annealed them. VASP, in r²SCAN+rVV10 without spin, then relaxed each glass's atoms and volume at 0 K. The melts were cooled under a load, which was chosen to bring six trial glasses near their measured densities. So fast a quench leaves more disorder than a real glass has, and the composition may really crystallise or unmix.", "cell": "Number 6 of 6. One cell's values scatter about the glass's.", "atoms_in_the_cell": {"Ge": 13, "Sb": 36, "Se": 28, "Te": 26}, "structure": {"method": "A learned potential's quench, last relaxed in r²SCAN+rVV10 by our DFT code.", "cubic_cell_side_angstrom": 14.755, "positions_angstrom": {"Ge": [[8.11, 7.68, 8.86], [11.76, 8.77, 7.93], [5.22, 4.61, 5.74], [4.44, 2.75, 0.59], [1.56, 9.47, 12.82], [13.49, 10.37, 11.0], [3.65, 4.13, 2.81], [10.14, 5.43, 3.59], [9.98, 2.55, 6.26], [0.38, 4.95, 2.09], [1.57, 9.23, 4.6], [4.52, 12.65, 6.85], [13.89, 6.35, 9.68]], "Sb": [[6.99, 6.8, 11.22], [5.78, 0.53, 4.89], [9.69, 9.91, 11.02], [11.69, 6.58, 0.4], [13.15, 0.28, 5.29], [0.17, 1.04, 9.41], [0.62, 12.24, 14.07], [5.19, 14.32, 12.27], [3.29, 7.34, 12.66], [11.67, 10.18, 1.32], [0.71, 13.31, 4.54], [14.22, 11.47, 1.82], [3.59, 12.26, 1.81], [4.83, 8.2, 3.53], [7.8, 2.98, 13.56], [3.44, 7.49, 7.62], [13.31, 4.21, 0.28], [8.61, 3.62, 9.46], [1.01, 11.94, 8.34], [0.21, 2.57, 5.74], [4.22, 3.65, 11.81], [8.26, 14.09, 8.25], [11.0, 1.88, 1.08], [12.95, 4.63, 5.53], [10.96, 11.72, 5.58], [7.3, 6.82, 0.77], [7.13, 10.0, 3.43], [14.45, 6.63, 4.04], [7.85, 6.43, 6.56], [7.3, 2.18, 2.94], [13.42, 12.85, 12.06], [2.28, 4.04, 8.39], [14.35, 7.76, 13.83], [8.85, 13.69, 14.48], [12.23, 3.45, 10.76], [5.98, 10.53, 13.29]], "Se": [[3.34, 10.84, 8.13], [10.44, 9.16, 5.99], [12.39, 8.74, 12.38], [13.73, 7.6, 7.45], [13.73, 1.55, 11.66], [7.78, 1.69, 7.19], [8.4, 3.78, 4.68], [10.4, 11.77, 3.02], [9.45, 5.03, 1.18], [4.16, 2.34, 5.78], [13.75, 4.0, 8.71], [2.98, 2.14, 10.04], [11.93, 3.68, 3.33], [10.48, 7.6, 9.67], [10.47, 1.81, 9.65], [1.66, 6.16, 9.81], [0.83, 9.45, 10.43], [12.22, 7.47, 2.82], [2.94, 2.17, 13.51], [5.66, 4.58, 14.21], [3.92, 12.1, 13.07], [2.48, 5.59, 1.16], [6.5, 2.23, 11.38], [8.38, 8.42, 12.75], [6.18, 5.95, 2.95], [12.19, 10.86, 9.0], [10.05, 4.82, 7.56], [8.76, 8.61, 2.04]], "Te": [[12.96, 14.21, 8.02], [2.17, 14.18, 6.91], [12.93, 14.67, 1.81], [0.43, 0.24, 0.24], [9.42, 4.97, 11.97], [6.39, 11.83, 1.35], [4.97, 5.18, 8.46], [4.59, 8.56, 0.18], [10.28, 0.98, 13.17], [8.23, 12.72, 5.75], [2.67, 5.77, 5.41], [10.88, 11.72, 13.82], [9.36, 0.28, 2.85], [7.69, 10.28, 9.06], [4.87, 8.84, 10.84], [1.16, 2.63, 3.05], [14.36, 10.9, 5.54], [0.02, 5.15, 12.79], [5.76, 8.61, 6.26], [1.13, 9.22, 1.89], [3.62, 11.1, 4.35], [3.64, 0.08, 2.98], [6.13, 0.61, 0.14], [7.72, 13.05, 11.89], [5.53, 14.05, 9.01], [1.33, 13.59, 10.81]]}}, "density": {"method": "The volume that VASP's r²SCAN+rVV10 gave after the learned potential's quench.", "known_error": "It was about 4% under the measured density in 32 chalcogenide glasses and films.", "g_per_cm3": 5.61}, "thermal_conductivity": {"method": "Calculated by the harmonic theory of Allen and Feldman, in r²SCAN+rVV10 without spin, by our plane-wave PAW DFT code. That relaxed the cell's atoms again at its volume, to 0.003 eV/Å, and found its force constants by perturbation theory, at 300 eV and Γ. They were interpolated to 4×4×4 wavevectors, with the long-ranged forces of the Born charges. A mode's diffusivity sums its couplings to the others by the heat flux, and we gave that sum's delta function a Gaussian's standard deviation of 0.3 meV, which is four spacings of the lower half of the modes. The modes have Bose–Einstein statistics, and the structure is frozen at every temperature. Anharmonicity, the long free paths of sound waves, any electrons' heat and a film's interfaces are left out.", "known_error": "It usually reads low, and it failed its check on changes. For about 35 chalcogenide glasses and films at room temperature, it gave a median of about 0.75 of the measured value, and 0.6 to 1.15 for eight in ten. Most bulk selenides read about 0.7, as did Ge₂Sb₂Te₅, the best-measured film, while one laboratory's films and two Te-rich glasses mostly read high. It followed the changes among bulk Ge–Ga–Se glasses, but among like tellurides it did worse than assuming none. Other temperatures are unchecked, and many such glasses soften or crystallise below 600 K.", "at_300_k_w_per_m_k": 0.165, "along_x_y_and_z_at_300_k_w_per_m_k": [0.167, 0.161, 0.168], "by_temperature_w_per_m_k": {"100 K": 0.153, "150 K": 0.161, "200 K": 0.163, "250 K": 0.165, "300 K": 0.165, "400 K": 0.166, "500 K": 0.167, "600 K": 0.167}}, "dielectric_response": {"method": "Perturbation theory in r²SCAN+rVV10 by our DFT code, on one shifted k-point, with the ions' part from the harmonic modes at Γ. One soft mode can dominate that part in a cell.", "known_error": "These weren't checked against measurements, and defect levels in a quenched cell's gap can inflate them. In 99 chalcogenide cells the electronic constant was a median 6% above that of a method in VASP, and the static one 9%. In this cell, the program warned that the k-points may be too few for this response.", "electronic_dielectric_constant": 17.0, "static_dielectric_constant": 38.0, "mean_born_charges_e": {"Ge": 2.37, "Sb": 2.65, "Se": -2.49, "Te": -2.17}}, "notes_on_the_results": {"remarks": ["1 of the 6 melts showed Bragg peaks at first, and ended amorphous only when cooled again, faster."]}, "run_times": ["r²SCAN+rVV10 relaxation, perturbation theory with a field and Allen–Feldman sums in our DFT code (103 atoms): 3,043 s on 16 vCPUs (AMD EPYC)."]}